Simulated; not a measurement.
{"formula": "SrAgPoF", "space_group": "P4/nmm", "property": "spin–orbit splittings at the band edges", "method": {"name": "r²SCAN with spin–orbit coupling", "program": "dft", "known_error": "In our tests on 11 semiconductors with no atom heavier than tellurium, r²SCAN's split-off energies were typically 5% under the measured ones (in Carrier and Wei, arXiv:cond-mat/0403409), while its gaps are usually too narrow, and its spin splittings have had only one test against measurement (Sakano et al., arXiv:1205.3005)."}, "notes": ["The bands, and so the gap, were made self-consistent with spin–orbit coupling, with no atom moved.", "The crystal has an inversion, which with time reversal keeps every level twofold, so no band's spins are split.", "The remaining notes are on the crystal's structure and ground state.", "Nearly all the compounds of Po from which the hull is built are copies of like elements' compounds, so a missing competing phase is likelier than usual.", "The ground state's two gaps alone don't show whether spin–orbit coupling has inverted the bands.", "Without spin–orbit coupling, the gap in r²SCAN of a compound of Pb, Bi or Po can be far wider than the real one, as it is in PbTe and Bi₂Te₃.", "With spin–orbit coupling a gap in r²SCAN is usually too narrow, unless the bands are inverted, so it needn't be nearer the real one than the gap without."], "caution": "Some of these results are doubtful; see the notes after them.", "values": {"r²SCAN_gap_without_the_coupling_eV": 1.03, "r²SCAN_gap_with_the_coupling_eV": 0.44, "valence_top_at": "Γ", "conduction_bottom_at": "Γ", "valence_spin_splitting_meV": 0, "valence_spin_splitting_coefficient_α_eV_Å": 0, "conduction_spin_splitting_meV": 0, "conduction_spin_splitting_coefficient_α_eV_Å": 0}, "structure": {"origin_choice": 2, "cell": {"a": 4.394, "c": 9.935}, "sites": [["Sr", "2c", 0.25, 0.25, 0.3714], ["Ag", "2a", 0.75, 0.25, 0], ["Po", "2c", 0.25, 0.25, 0.7977], ["F", "2b", 0.75, 0.25, 0.5]], "relaxed_in": "r²SCAN", "starting_structure": "a calculated one, made by putting other elements into a structure from the Materials Project or the Crystallography Open Database, with its cell estimated from like compounds, by learned potentials and a fit to DFT's volumes"}, "ground_state": {"method": "r²SCAN", "program": "dft", "energy_above_hull_meV_per_atom": 15, "magnetic_order": "none"}, "notes_on_the_results": {"notes": ["In so narrow a gap the coupling may have inverted the bands, which this calculation doesn't check.", "Without the coupling, neither edge is a threefold level that lies clear of the other bands, so no split-off energy is given."]}, "run_times": {"this_property": ["r²SCAN+SOC single point with band energies (8 atoms, 64 k-points, with a search for the band edges over many further k-points): 2.0 min on 16 vCPUs (Intel Xeon)."]}}